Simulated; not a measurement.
{"formula": "K2Na2OsO6", "space_group": "C2/m", "property": "effective masses", "method": {"name": "r²SCAN without spin–orbit coupling or phonons, as the bare bands' conductivity masses, averaged over each edge's carriers at 300 K", "program": "The DFT code and BoltzTraP2 26.3.1"}, "notes": ["A carrier's mass is the harmonic mean over directions.", "The distance to the next band is the least at one k-point, among the states within 0.1 eV of the edge.", "A density-of-states mass gives the effective density of states at 300 K, and can lie under the conductivity mass where a band isn't parabolic.", "Spin–orbit coupling on its heavy atoms can change the masses markedly.", "Coordinates of k are in the reciprocal axes of the conventional cell.", "The remaining notes are on the crystal's structure and ground state.", "The gap in r²SCAN is typically 20 to 30% too narrow, by our tests."], "caution": "Some of these results are doubtful; see the notes after them.", "structure": {"cell": {"a": 5.875, "b": 9.528, "c": 6.311, "beta": 109.73}, "sites": [["K", "4g", 0, 0.1836, 0], ["Na", "4h", 0, 0.3409, 0.5], ["Os", "2c", 0, 0, 0.5], ["O", "4i", 0.1953, 0, 0.3215], ["O", "8j", 0.1936, 0.138, 0.6801]], "relaxed_in": "r²SCAN", "starting_structure": "a calculated one from the Alexandria database"}, "values": {"electron_mass_mₑ": 1.9, "electron_masses_by_direction_mₑ": {"along a": 1.5, "along b": 1.6, "normal to the ab plane": 3.5}, "electron_density_of_states_mass_mₑ": 2.3, "effective_density_of_conduction_states_at_300_K_per_cm3": 8.7e+19, "conduction_bottom_at": "zone-boundary point k = (0, 1, 0)", "distance_to_the_next_conduction_band_eV": 0.3, "hole_mass_mₑ": 13, "hole_masses_by_direction_mₑ": {"along b": 7.9, "at 18° from the normal to the bc plane": 13, "at 18° from c": 43}, "hole_density_of_states_mass_mₑ": 11, "effective_density_of_valence_states_at_300_K_per_cm3": 8.9e+20, "valence_top_at": "zone-boundary point k = (0, 1, 0)", "distance_to_the_next_valence_band_eV": 0.08}, "ground_state": {"method": "r²SCAN", "program": "dft", "energy_above_hull_meV_per_atom": 24, "magnetic_order": "none"}, "notes_on_the_results": {"on_the_method": {"known_error": "We have no test on bands as narrow as its holes', whose masses depend strongly on the functional, and whose real carriers often hop as small polarons."}}, "run_times": {"this_property": ["r²SCAN single point with band energies (11 atoms, 63 k-points, bands at 102 k-points): 21 s on 4 vCPUs (Intel Xeon).", "r²SCAN single point with band energies, 4 runs (11 atoms, 63 k-points): from 8 s (bands at 116 k-points) to 22 s (bands at 320 k-points) on 16 vCPUs, summing to 59 s.", "BoltzTraP2, band interpolation and Boltzmann transport (11 atoms, 6 bands, 479 irreducible k-points): 9 s on 4 vCPUs (AMD EPYC).", "Together these used 18 vCPU-minutes."]}}